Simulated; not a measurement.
{"formula": "BiCrGeO5", "space_group": "P-1", "property": "electric field gradients and quadrupole couplings", "method": {"name": "r²SCAN+U (U = 1 eV on Cr)", "program": "dft", "known_error": "In our tests on 74 crystals, none a known magnet or with a U, 83 quadrupole couplings lay typically 10% from the measured ones, but small ones can be far off, and in four salts with nearly degenerate d orbitals Fe's Mössbauer splittings were mostly 1.6 to 3 times too large."}, "notes": ["The gradients are for atoms at rest. Vzz is the tensor's principal value of largest size. A coupling is the size of eQVzz/h, for the isotope's tabulated quadrupole moment Q (Stone, IAEA, INDC(NDS)-0833, 2021, and for Bi arXiv:2503.19488). A site's number counts its element's sites in the structure's order. The gradients are calculated with harder PAW data than usual, which can change the gradients at elements other than Bi by about a tenth.", "Spin–orbit coupling is left out, which can move the gradients at and beside Bi. In our tests it moved some heavy elements' by next to nothing, and Bi's in Bi₂Se₃ by over half.", "The gradients are those of the magnetic state, whose order, uneven filling of the orbitals or slight distortion can give a site a gradient or an asymmetry that the structure's symmetry forbids. Where it makes a site's atoms differ, the largest is given. An NQR line leaves out the hyperfine field of that order, which would split it.", "The remaining notes are on the crystal's structure and ground state.", "In our tests on oxides, the gap in r²SCAN with a U missed measured ones by 0.5 eV on average, and was about as often too wide as too narrow.", "With spin–orbit coupling a gap in r²SCAN+U is usually too narrow, so it needn't be nearer the real one than the gap without.", "r²SCAN+U can choose the wrong magnetic order, or give one to a crystal that really has none."], "caution": "Some of these results are doubtful; see the notes after them.", "structure": {"cell": {"a": 5.44, "b": 5.747, "c": 7.147, "alpha": 108.28, "beta": 99.91, "gamma": 106.9}, "sites": [["Bi", "2i", 0.3249, 0.6924, 0.2238], ["Cr", "1a", 0, 0, 0], ["Cr", "1b", 0, 0, 0.5], ["Ge", "2i", 0.3132, 0.6661, 0.7212], ["O", "2i", 0.0445, 0.8888, 0.2288], ["O", "2i", 0.0555, 0.6666, 0.8439], ["O", "2i", 0.2803, 0.3498, 0.5671], ["O", "2i", 0.2982, 0.8575, 0.5674], ["O", "2i", 0.3928, 0.2127, 0.0775]], "relaxed_in": "r²SCAN+U (U = 1 eV on Cr)", "starting_structure": "a calculated one from the Alexandria database"}, "values": {"sites": {"Bi": {"Vzz_1e21_V_per_m2": -59.3, "asymmetry": 0.19, "Vzz_axis": "towards a neighbouring O", "isotope": "209Bi", "quadrupole_coupling_size_MHz": 605, "highest_NQR_line_MHz": 101}, "Cr1": {"Vzz_1e21_V_per_m2": -5.96, "asymmetry": 0.42, "isotope": "53Cr", "quadrupole_coupling_size_MHz": 21.6, "highest_NQR_line_MHz": 11.1}, "Cr2": {"Vzz_1e21_V_per_m2": 7.72, "asymmetry": 0.92, "isotope": "53Cr", "quadrupole_coupling_size_MHz": 28.0, "highest_NQR_line_MHz": 15.9}, "Ge": {"Vzz_1e21_V_per_m2": 4.78, "asymmetry": 0.38, "isotope": "73Ge", "quadrupole_coupling_size_MHz": 22.6, "highest_NQR_line_MHz": 3.73}, "O1": {"Vzz_1e21_V_per_m2": -6.4, "asymmetry": 0.28, "isotope": "17O", "quadrupole_coupling_size_MHz": 3.96, "highest_NQR_line_MHz": 1.17}, "O2": {"Vzz_1e21_V_per_m2": 7.53, "asymmetry": 0.79, "isotope": "17O", "quadrupole_coupling_size_MHz": 4.66, "highest_NQR_line_MHz": 1.28}, "O3": {"Vzz_1e21_V_per_m2": 9.25, "asymmetry": 0.48, "isotope": "17O", "quadrupole_coupling_size_MHz": 5.72, "highest_NQR_line_MHz": 1.65}, "O4": {"Vzz_1e21_V_per_m2": 7.13, "asymmetry": 0.5, "isotope": "17O", "quadrupole_coupling_size_MHz": 4.41, "highest_NQR_line_MHz": 1.27}, "O5": {"Vzz_1e21_V_per_m2": 9.2, "asymmetry": 0.31, "isotope": "17O", "quadrupole_coupling_size_MHz": 5.7, "highest_NQR_line_MHz": 1.68}}}, "ground_state": {"method": "r²SCAN+U", "program": "dft", "energy_above_hull_meV_per_atom": 33, "magnetic_order": "antiferromagnetic"}, "notes_on_the_results": {"notes": ["By Löwdin's projections, Bi's p orbital along the axis of Vzz holds 0.58 electrons, and the two across it 0.49 each on average. These counts move charge from anions to cations, so they compare only between sites with like neighbours, and to about 0.03 electron. In our tests an imbalance of under 0.2 electron followed the gradient poorly.", "Where the asymmetry is near 1, Vzz's sign and axis say little.", "The remaining notes are on the crystal's structure and ground state.", "The crystal's relaxation began in space group C2/c with 16 atoms in the primitive cell, and didn't keep that symmetry.", "The ground state's band edges weren't searched for again with spin–orbit coupling, so its gap with that may be too wide."]}, "run_times": {"this_property": ["r²SCAN+U single point with electric field gradients (32 atoms, 120 k-points, spin-polarised, 800 eV cutoff): 4.0 min on 16 vCPUs (AMD EPYC).", "r²SCAN+U single point (32 atoms, 120 k-points, spin-polarised): 71 s on 16 vCPUs (AMD EPYC).", "Together these used 83 vCPU-minutes."]}}